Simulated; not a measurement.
{"formula": "Cu2InAlSe3S", "space_group": "P1", "property": "quasiparticle band gap", "method": {"name": "G₀W₀ from r²SCAN with the DFT code's correction for the incomplete basis, without phonons or spin–orbit coupling, but for the values that name the coupling", "program": "The DFT code, with the basis correction from", "known_error": "In our tests on 40 compounds of Cu, G₀W₀ from r²SCAN with the basis correction and the self-energy's diagonal alone missed 26 measured band gaps by 0.3 eV on average (by 14% in the median) and by 0.8 at worst, and was too wide in 6 and too narrow in 20. It lay from 0.19 eV below to 0.78 eV above the 14 measured optical gaps, which excitons can lower, and differed from them by 7% in the median. Spin–orbit coupling was included in those tests."}, "notes": ["For the gap with spin–orbit coupling, each band edge is moved as the coupling moves it in r²SCAN."], "values": {"band_gap_eV": 1.61, "gap_type": "direct", "valence_top_at": "Γ", "conduction_bottom_at": "Γ", "least_direct_gap_eV": 1.61, "numerical_error_eV": 0.25, "quasiparticle_weight_at_valence_top": 0.7, "quasiparticle_weight_at_conduction_bottom": 0.78, "gap_between_the_same_states_in_r²SCAN_eV": 0.8, "gap_between_the_same_states_with_bare_exchange_eV": 9.5, "band_gap_with_spin_orbit_eV": 1.59, "least_direct_gap_with_spin_orbit_eV": 1.59}, "structure": {"cell": {"a": 5.62, "b": 5.626, "c": 6.855, "alpha": 113.94, "beta": 113.94, "gamma": 90.16}, "sites": [["Cu", "1a", 0, 0, 0], ["Cu", "1a", 0.2374, 0.7029, 0.472], ["In", "1a", 0.7251, 0.2295, 0.4848], ["Al", "1a", 0.4758, 0.473, 0.9921], ["Se", "1a", 0.1289, 0.624, 0.7517], ["Se", "1a", 0.5946, 0.0918, 0.7514], ["Se", "1a", 0.8626, 0.8275, 0.2236], ["S", "1a", 0.3441, 0.3604, 0.2231]], "relaxed_in": "r²SCAN", "starting_structure": "a calculated one from the Open Quantum Materials Database"}, "ground_state": {"method": "r²SCAN", "program": "dft", "energy_above_hull_meV_per_atom": 24, "band_gap_eV": 0.8, "magnetic_order": "none"}, "notes_on_the_results": {"notes": ["On 96 k-points, with the screening and the empty bands cut off at 100 eV, G₀W₀'s gap is an unconverged 1.16 eV between the final edge states. Extrapolating the mesh, from 36 and 96 points, changes that by +0.04 eV. The DFT code's own correction for the incomplete basis, taken from two further runs on that finer mesh, one without it and one with it and with the program's own choice of bands and screening cutoff, changes it by +0.41 eV. The numerical error is about ±0.25 eV, mostly from the basis. The basis's share of that error isn't measured for this crystal, but is taken as 40% of the correction, and at least 0.25 eV.", "The compact d levels of Cu converge very slowly with the basis in GW, so where they form a band edge, the gap rests on the DFT code's correction for that basis, and may be off by a few tenths of an eV.", "Spin–orbit coupling changes r²SCAN's gap by under 0.02 eV.", "As is usual, this G₀W₀ takes only the self-energy's diagonal, and linearises the quasiparticle equation. The weights Z are from the runs without the basis correction.", "The DFT code gives the quasiparticle levels and their correction for the basis, and our own scripts extrapolate them in k-points and interpolate them onto a denser mesh of k-points."]}, "run_times": {"this_property": ["G₀W₀@r²SCAN quasiparticle energies with their ground state (8 atoms, 16 k-points, 457 bands, 100 eV screening cutoff): 39 s on 4 vCPUs (AMD EPYC).", "G₀W₀@r²SCAN quasiparticle energies with their ground state (8 atoms, 36 k-points, 457 bands, 100 eV screening cutoff): 26 s on 16 vCPUs (AMD EPYC).", "G₀W₀@r²SCAN quasiparticle energies with their ground state (8 atoms, 96 k-points, 457 bands, 100 eV screening cutoff): 70 s on 60 vCPUs (Intel Xeon).", "r²SCAN single point with band energies, 2 runs (8 atoms, 150 k-points): 32 s (bands at 20 k-points) and 33 s (bands at 43 k-points) on 4 vCPUs (AMD EPYC).", "G₀W₀@r²SCAN quasiparticle energies without the basis correction, with their ground state (8 atoms, 96 k-points, 457 bands, 100 eV screening cutoff): 6.2 min on 4 vCPUs (Intel Xeon).", "G₀W₀@r²SCAN quasiparticle energies with the basis correction, with their ground state (8 atoms, 96 k-points, 292 bands, 100 eV screening cutoff): 6.6 min on 4 vCPUs (Intel Xeon).", "r²SCAN+SOC single point with band energies (8 atoms, 100 k-points, with a search for the band edges over many further k-points): 24 s on 16 vCPUs (AMD EPYC).", "Together these used 2.4 vCPU-hours."]}}